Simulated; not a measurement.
{"formula": "Tl3CrBr6", "space_group": "P2_1/c", "property": "electric field gradients and quadrupole couplings", "method": {"name": "r²SCAN+U+rVV10 (U = 1 eV on Cr)", "program": "dft", "known_error": "In our tests on 74 crystals, none a known magnet or with a U, 83 quadrupole couplings lay typically 10% from the measured ones, but small ones can be far off, and in four salts with nearly degenerate d orbitals Fe's Mössbauer splittings were mostly 1.6 to 3 times too large."}, "notes": ["The gradients are for atoms at rest. Vzz is the tensor's principal value of largest size. A coupling is the size of eQVzz/h, for the isotope's tabulated quadrupole moment Q (Stone, IAEA, INDC(NDS)-0833, 2021). A site's number counts its element's sites in the structure's order.", "Spin–orbit coupling is left out, which can move the gradients at and beside Tl. In our tests it moved some heavy elements' by next to nothing, and Bi's in Bi₂Se₃ by over half.", "We haven't compared a gradient at Tl1 and Tl2 with measurement, so the known error doesn't cover it.", "The gradients are those of the magnetic state, whose order, uneven filling of the orbitals or slight distortion can give a site a gradient or an asymmetry that the structure's symmetry forbids. Where it makes a site's atoms differ, the largest is given. An NQR line leaves out the hyperfine field of that order, which would split it.", "The remaining notes are on the crystal's structure and ground state.", "In our tests on five chlorides and bromides, the gap in r²SCAN with a U was up to 1.5 eV too narrow.", "r²SCAN+U+rVV10 can choose the wrong magnetic order, or give one to a crystal that really has none."], "caution": "Some of these results are doubtful; see the notes after them.", "structure": {"cell": {"a": 7.075, "b": 8.322, "c": 12.34, "beta": 120.2}, "sites": [["Tl", "2a", 0, 0, 0], ["Tl", "4e", 0.1981, 0.0908, 0.7515], ["Cr", "2d", 0.5, 0, 0.5], ["Br", "4e", 0.1615, 0.1495, 0.4633], ["Br", "4e", 0.295, 0.7353, 0.4364], ["Br", "4e", 0.4025, 0.0503, 0.2763]], "relaxed_in": "r²SCAN+U+rVV10 (U = 1 eV on Cr)", "starting_structure": "a calculated one from the Alexandria database"}, "values": {"sites": {"Tl1": {"Vzz_1e21_V_per_m2": 6.39, "asymmetry": 0.45}, "Tl2": {"Vzz_1e21_V_per_m2": 3.82, "asymmetry": 0.98}, "Cr": {"Vzz_1e21_V_per_m2": -0.22, "asymmetry": 0.44, "isotope": "53Cr", "quadrupole_coupling_size_MHz": 0.805, "highest_NQR_line_MHz": 0.415}, "Br1": {"Vzz_1e21_V_per_m2": 23.1, "asymmetry": 0.15, "Vzz_axis": "towards a neighbouring Cr", "isotope": "79Br", "quadrupole_coupling_size_MHz": 173, "highest_NQR_line_MHz": 86.6}, "Br2": {"Vzz_1e21_V_per_m2": 26.5, "asymmetry": 0.16, "Vzz_axis": "towards a neighbouring Cr", "isotope": "79Br", "quadrupole_coupling_size_MHz": 198, "highest_NQR_line_MHz": 99.4}, "Br3": {"Vzz_1e21_V_per_m2": 22.5, "asymmetry": 0.4, "Vzz_axis": "towards a neighbouring Cr", "isotope": "79Br", "quadrupole_coupling_size_MHz": 168, "highest_NQR_line_MHz": 86.3}}}, "ground_state": {"method": "r²SCAN+U+rVV10", "program": "dft", "energy_above_hull_meV_per_atom": 27, "magnetic_order": "ferromagnetic", "kind_of_order_is_decided_in_this_method": false}, "notes_on_the_results": {"notes": ["By Löwdin's projections, Br1's p orbital along the axis of Vzz holds 1.67 electrons, and the two across it 1.84 each on average; Br2's p orbital along the axis of Vzz holds 1.65 electrons, and the two across it 1.87 each on average; Br3's p orbital along the axis of Vzz holds 1.67 electrons, and the two across it 1.84 each on average. These counts move charge from anions to cations, so they compare only between sites with like neighbours, and to about 0.03 electron. In our tests such counts followed large changes of a gradient, but not always those of about 10%.", "Where the asymmetry is near 1, Vzz's sign and axis say little.", "The remaining notes are on the crystal's structure and ground state.", "Another structure of this formula, one built by analogy with a form of Rb₃CrBr₆, in space group R-3c, lies 7 meV per atom below the crystal.", "The magnetic order is undecided, since the lowest states are too close to rank with confidence. The spins lie 7.1 Å or more apart and hardly couple, so they would be paramagnetic at all but the lowest temperatures.", "The gap depends on the order: in r²SCAN+U+rVV10 and on the same k-points, another state, with opposed spins and no net moment, has a gap that is 0.16 eV wider."]}, "run_times": {"this_property": ["r²SCAN+U+rVV10 single point with electric field gradients (20 atoms, 72 k-points, spin-polarised): 80 s on 16 vCPUs (Intel Xeon).", "r²SCAN+U+rVV10 single point (20 atoms, 72 k-points, spin-polarised): 42 s on 16 vCPUs (AMD EPYC).", "Together these used 33 vCPU-minutes."]}}